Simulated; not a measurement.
{"formula": "SbPS", "space_group": "P1", "property": "spin–orbit splittings at the band edges", "method": {"name": "r²SCAN with spin–orbit coupling", "program": "dft", "known_error": "In our tests on 11 semiconductors with no atom heavier than tellurium, r²SCAN's split-off energies were typically 5% under the measured ones (in Carrier and Wei, arXiv:cond-mat/0403409), while its gaps are usually too narrow, and its spin splittings have had only one test against measurement (Sakano et al., arXiv:1205.3005)."}, "notes": ["The bands, and so the gap, were made self-consistent with spin–orbit coupling, with no atom moved.", "Coordinates of k are in the reciprocal axes of the conventional cell.", "The remaining notes are on the crystal's structure and ground state.", "Without spin–orbit coupling, a narrow gap in r²SCAN+rVV10 of a compound of Sb, Te, Hg or Tl can be too wide as well as too narrow.", "With spin–orbit coupling a gap in r²SCAN+rVV10 is usually too narrow, so it needn't be nearer the real one than the gap without."], "structure": {"cell": {"a": 4.489, "b": 5.97, "c": 6.782, "alpha": 107.88, "beta": 91.25, "gamma": 112.28}, "sites": [["Sb", "1a", 0, 0, 0], ["Sb", "1a", 0.4163, 0.5598, 0.733], ["P", "1a", 0.0451, 0.5843, 0.0148], ["P", "1a", 0.4381, 0.703, 0.2799], ["S", "1a", 0.1951, 0.7753, 0.542], ["S", "1a", 0.7427, 0.0888, 0.3142]], "relaxed_in": "r²SCAN+rVV10", "starting_structure": "a calculated one from the Alexandria database"}, "values": {"r²SCAN_gap_without_the_coupling_eV": 1.19, "r²SCAN_gap_with_the_coupling_eV": 1.07, "valence_top_at": "near k = (0.49, −0.31, 0)", "conduction_bottom_at": "near k = (0.02, −0.47, 0.19)", "valence_spin_splitting_meV": 100, "conduction_spin_splitting_meV": 120}, "ground_state": {"method": "r²SCAN+rVV10", "program": "dft", "energy_above_hull_meV_per_atom": 116, "magnetic_order": "none"}, "notes_on_the_results": {"notes": ["Without the coupling, neither edge is a threefold level that lies clear of the other bands, so no split-off energy is given.", "Spins at the valence edge: the band's two branches lie 102 meV apart, with their spins roughly along [1 0 −1]. The edge is a valley away from the k-points at which time reversal makes them meet, so it has no linear coefficient. Of such points the band comes nearest to the edge at the zone-boundary point k = (0.5, −0.5, 0), 181 meV lower, near which its branches part by 2αk, with α of 0.54 eV Å roughly along [1 3 1], 0.14 roughly along [3 0 2], and next to nothing at right angles to both.", "Spins at the conduction edge: the band's two branches lie 123 meV apart, with their spins roughly along [3 1 1]. The edge is a valley away from the k-points at which time reversal makes them meet, so it has no linear coefficient. Of such points the band comes nearest to the edge at the zone-boundary point k = (0, 0.5, 0), 119 meV higher, near which its branches part by 2αk, with α of 0.64 eV Å roughly along [1 3 2], 0.15 roughly along [1 −1 3], and next to nothing at right angles to both."]}, "run_times": {"this_property": ["r²SCAN single point, 2 runs (6 atoms): 8 s (60 k-points) and 25 s (294 k-points) on 4 vCPUs (AMD EPYC).", "r²SCAN single point with band energies (6 atoms, 60 k-points, bands at 219 k-points): 7 s on 16 vCPUs (AMD EPYC).", "r²SCAN single point with band energies, 3 runs (6 atoms, 60 k-points): from 10 s (bands at 30 k-points) to 15 s (bands at 71 k-points) on 4 vCPUs (AMD EPYC), summing to 35 s.", "r²SCAN+SOC single point with band energies (6 atoms, 60 k-points, with a search for the band edges over many further k-points): 19 s on 16 vCPUs (AMD EPYC).", "Together these used 11 vCPU-minutes."]}}